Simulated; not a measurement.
{"formula": "Sr2ZnMoO6", "space_group": "I4/m", "property": "surface energy and band edges", "of": {"face": "(1 1 2)", "termination": "2 O, with O at 1.11 Å beneath it as cut"}, "method": {"name": "r²SCAN on a slab, with HSE06 for the band edges that are marked so", "program": "dft", "known_error": "In our tests on ten faces, ionisation energies were on average 0.4 eV off in HSE06 and 0.8 in r²SCAN, and up to 1.1 and 1.7 too low (MgO), and seven faces' affinities 0.3 and 0.4 eV off on average, and up to 0.9 and 1.2; the surface energy is untested."}, "notes": ["The band edges are the crystal's own, and leave out the face's states in the gap.", "The cut parts a slightly buckled plane of atoms, and a face that ends in the whole plane can have very different values.", "The cut breaks 27.2 Sr–O (2.59 to 3.05 Å) and 9.1 Zn–O (2.07 to 2.09 Å) bonds per nm², for the two new faces together.", "The slab is bare and stoichiometric. A learned potential (PET-OMat) chose its cut and starting positions, from which r²SCAN relaxed it, with its middle held. A reconstruction may have been missed.", "The remaining notes are on the crystal's structure and ground state.", "The gap in r²SCAN is typically 20 to 30% too narrow, by our tests."], "caution": "Some of these results are doubtful; see the notes after them.", "values": {"surface_energy_J_per_m2": 0.97, "ionisation_energy_eV": 6.46, "electron_affinity_eV": 3.95, "ionisation_energy_hse06_eV": 7.31, "electron_affinity_hse06_eV": 3.66, "gap_at_face_eV": 2.12, "filled_surface_states_above_valence_top_eV": 0.39, "tensile_surface_stress_averaged_over_directions_N_per_m": 0.3, "outer_atoms_move_out_from_slab_middle_A": {"O": {"least": -0.14, "greatest": -0.03}}}, "structure": {"cell": {"a": 5.562, "c": 8.019}, "sites": [["Sr", "4d", 0, 0.5, 0.25], ["Zn", "2a", 0, 0, 0], ["Mo", "2b", 0, 0, 0.5], ["O", "4e", 0, 0, 0.2607], ["O", "8h", 0.2189, 0.302, 0]], "relaxed_in": "r²SCAN", "starting_structure": "a measured one from the Crystallography Open Database", "slab": {"atoms": 60, "thickness_A": 16.8, "surface_cell": {"a": 5.62, "b": 7.87, "gamma": 90.0}}}, "ground_state": {"method": "r²SCAN", "program": "dft", "energy_above_hull_meV_per_atom": 3, "magnetic_order": "none"}, "notes_on_the_results": {"notes": ["The surface stress isn't converged with thickness: a thinner slab gives 0.5 N/m."]}, "run_times": {"this_property": ["The learned potential PET-OMat, first guess at the structure, which DFT may not use (10 atoms): 10 s on 4 vCPUs (AMD EPYC).", "The learned potential PET-OMat, screening and relaxations of candidate slabs, 3 runs (at most 128 atoms): from 82 s (1 face) to 9.1 min (12 faces) on 16 vCPUs, summing to 13 min.", "r²SCAN relaxation in a fixed cell, 6 runs (cell with vacuum): from 21 s (40 atoms, 6 k-points, 6 steps) to 71 s (100 atoms, 6 k-points, 7 steps) on 16 vCPUs (AMD EPYC), summing to 3.7 min.", "r²SCAN single point, 9 runs: from 9 s (20 atoms, 72 k-points) to 61 s (100 atoms, 12 k-points, cell with vacuum) on 16 vCPUs (AMD EPYC), summing to 3.4 min.", "r²SCAN single point, 3 runs: from 10 s (10 atoms, 108 k-points) to 28 s (40 atoms, 6 k-points, cell with vacuum) on 4 vCPUs (AMD EPYC), summing to 51 s.", "r²SCAN single point with band energies, 3 runs (12 k-points, cell with vacuum): from 48 s (60 atoms, bands at 22 k-points) to 2.0 min (100 atoms, bands at 22 k-points) on 16 vCPUs (AMD EPYC), summing to 4.0 min.", "r²SCAN single point with band energies (10 atoms, 4×4×4 k-mesh, bands at 1 k-point): 6 s on 4 vCPUs (AMD EPYC).", "HSE06 single point with band energies (10 atoms, 4×4×4 k-mesh, bands at 4 k-points): 18 s on 16 vCPUs (AMD EPYC).", "HSE06 single point, 3 runs (6 k-points, cell with vacuum): from 5.1 min (40 atoms) to 41 min (60 atoms) on 16 vCPUs (AMD EPYC), summing to 54 min.", "Together these used 21 vCPU-hours.", "These runs were for 3 cuts of its faces together."]}}